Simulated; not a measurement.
{"formula": "AcIrH4", "space_group": "C2/c", "property": "Bader charges", "method": {"name": "r²SCAN, with Bader's analysis of the density", "program": "our DFT code", "known_error": "In our tests on over 100 crystals, our DFT code's and VASP's mean charges of an element differed by 0.01 e in the median, and by about 0.3 e at most, in perchlorates, where our DFT code's match a calculation with all the electrons."}, "notes": ["A Bader charge is not an oxidation state: in a salt it's usually smaller, and in an alloy it also counts how the atoms share the space.", "Our own script averages the atoms' charges, and gives any maximum of the density on a bond between two like atoms of a non-metal or metalloid to those atoms.", "The values leave out spin–orbit coupling.", "The remaining notes are on the crystal's structure and ground state.", "The gap in r²SCAN is typically 20 to 30% too narrow, by our tests.", "With spin–orbit coupling a gap in r²SCAN is usually too narrow, so it needn't be nearer the real one than the gap without."], "structure": {"cell": {"a": 8.141, "b": 4.813, "c": 7.707, "beta": 105.17}, "sites": [["Ac", "4e", 0, 0.2187, 0.25], ["Ir", "4c", 0.25, 0.25, 0], ["H", "8f", 0.0416, 0.2889, 0.912], ["H", "8f", 0.2058, 0.0546, 0.5803]], "relaxed_in": "r²SCAN", "starting_structure": "a calculated one from the Open Quantum Materials Database"}, "values": {"mean_charges_e": {"Ac": 2.06, "Ir": -0.45, "H": -0.4}, "mean_basin_volumes_Å3": {"Ac": 22.9, "Ir": 23.8, "H": 6.5}}, "ground_state": {"method": "r²SCAN", "program": "our DFT code", "energy_above_hull_meV_per_atom": 0, "magnetic_order": "none"}, "run_times": {"this_property": ["Our DFT code, r²SCAN single point with Bader charges (12 atoms, 256 k-points): 39 s on 4 vCPUs (Intel Xeon)."]}}